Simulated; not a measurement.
{"formula": "La2O3", "space_group": "Ia-3", "property": "a dopant's or impurity's charge states, levels and formation energy", "of": {"defect": "Bi on La's site", "site": ["La", "8a", 0, 0, 0]}, "series": ["Guests on La's site in La2O3 (Ia-3)", "Bi on La's site in different crystals"], "results": {"r²SCAN": {"method": {"name": "r²SCAN supercell at one k-point, searched from several starting structures in PBEsol, corrected for its size, and set against HSE06's band edges, with the energies of the states that are stable or nearly so from a larger supercell of 160 atoms", "program": "VASP 6.6.1 for the supercells and the alignment of the band edges, and our DFT code for the host's permittivities, gap in HSE06 and competing phases, with our own scripts for the search, the relaxations and the size correction", "known_error": "As it's run here, against 16 measured levels of s and p elements on a site (12 in Si or Ge), this method was 0.09 eV off on average, or 7% of the gap (34% at worst), where guessing mid-gap is 31% off. That passed our mark. It gave no value for 2 more. The tests of the method as it's run here weren't blind: the calculation, and our rules for which values count, were refined after results on those cases had been seen, though nothing was fitted to them. Formation energies were checked only for 8 interstitial 3d metals in Si, and were 0.43 eV (16%) from measured ones on average, and mostly too low.", "formation_energies": "They are VASP's, all shifted by under 0.01 eV, which is our DFT code's difference from it on single points at a charge of 0, each with its own elements. That is because VASP's PAW files here are lighter. At a charge of +2 the shifted energy still lies about 0.14 eV above our DFT code's."}, "values": {"host_band_gap_in_HSE06_eV": 4.92, "stable_charges": [2, 0, -2], "transition_levels": [{"charges": "+2/0", "above_valence_band_eV": 1.57, "below_conduction_band_eV": 3.35}, {"charges": "0/-2", "above_valence_band_eV": 3.9, "below_conduction_band_eV": 1.02}], "formation_energy_with_fermi_level_at_valence_band_top_eV": {"+2": -2.65, "+1": -0.94, "0": 0.5, "-1": 4.57, "-2": 8.3}, "formation_energy_with_fermi_level_in_mid_gap_eV": 0.5, "growth_for_these_energies": {"favours_the_defect": "most", "chemical_potentials_from_elements_at_0_K_eV": {"Bi": -1.83, "La": -7.53}, "in_equilibrium_with": ["solid La₃Bi₅O₁₂ (structure by analogy)"]}, "capture_of_a_carrier": {"charge_before": 2, "captures": "electron", "zero_phonon_line_eV": 3.21, "relaxation_energy_eV": 1.16, "mean_phonon_energy_meV": 62, "huang_rhys_factor": 18.8, "classical_barrier_to_nonradiative_capture_eV": 0.91, "emission_peak_if_radiative_eV": 2.06, "emission_width_at_300_K_eV": 0.69}}, "bader_charges": {"method": "Bader's partition of r²SCAN's density in our DFT code, on VASP's structures and spins, in units of e. They are usually much smaller than formal charges.", "by_the_cell's_charge": {"+2": {"guest": 2.5, "atom_that_it_replaces": 2.11, "nearest_neighbours": [{"element": "O", "count": 6, "mean_charge": -1.28, "in_the_perfect_crystal": -1.4}]}, "0": {"guest": 1.87, "atom_that_it_replaces": 2.11, "nearest_neighbours": [{"element": "O", "count": 6, "mean_charge": -1.37, "in_the_perfect_crystal": -1.4}]}, "−2": {"guest": 0.67, "atom_that_it_replaces": 2.11, "nearest_neighbours": [{"element": "O", "count": 3, "mean_charge": -1.35, "in_the_perfect_crystal": -1.4}]}}}, "second_code": {"method": "Our DFT code repeated the stable states in r²SCAN as single points on VASP's structures and spins, with its own PAW files and its own energies of the elements. It then searched each for a lower electronic state, with the spin free and the atoms held. The structures, the band edges, any change in a larger supercell and any hydrogen-like estimate are taken from the first calculation, so those aren't checked.", "levels_above_valence_band": {"(+2/0)": {"VASP_eV": 1.57, "dft_eV": 1.64, "difference_as_percent_of_the_gap": 1.4}, "(0/−2)": {"VASP_eV": 3.9, "dft_eV": 3.88, "difference_as_percent_of_the_gap": -0.4}}, "formation_energy_from_the_elements_in_mid_gap": {"VASP_eV": 6.19, "dft_eV": 6.19, "difference_as_percent": 0.0}, "search_by_charge": {"+2": "It found no state more than 0.05 eV lower.", "0": "It found no state more than 0.05 eV lower.", "−2": "It found no state more than 0.05 eV lower."}}, "g0w0": {"method": "Our DFT code ran G₀W₀ from r²SCAN, without spin–orbit coupling, on the host's own cell, with a k-mesh of 2×2×2, and on the defect's closed shells, with the supercell's 80 sites and one k-point. A closed shell's quasiparticle gives the level with the atoms held, and our own code corrects that for the cell's size, taking its charge as a point. VASP's energy of the relaxation that follows is added where an electron leaves, and subtracted where one arrives. A level that takes several electrons at once is the mean of its steps. These levels weren't converged in the cell's size or checked against measurements, and a d or f level can depend strongly on the functional from which G₀W₀ starts.", "host's_gap_eV": 5.26, "levels": {"(+2/0)": {"r²SCAN's_level_as_percent_of_HSE06's_gap": 32, "G₀W₀'s_level_above_its_valence_band_eV": 1.68, "as_percent_of_its_gap": 32, "steps": [{"from_charge": 2, "to_charge": 1, "G₀W₀'s_level_with_the_atoms_held_eV": 3.05, "r²SCAN's_relaxation_energy_eV": 1.16, "change_in_a_larger_supercell_eV": -0.01}, {"from_charge": 0, "to_charge": 1, "G₀W₀'s_level_with_the_atoms_held_eV": 0.65, "r²SCAN's_relaxation_energy_eV": 0.81, "change_in_a_larger_supercell_eV": 0.01}]}, "(0/−2)": {"r²SCAN's_level_as_percent_of_HSE06's_gap": 79, "G₀W₀'s_level_above_its_valence_band_eV": 4.16, "as_percent_of_its_gap": 79, "steps": [{"from_charge": 0, "to_charge": -1, "G₀W₀'s_level_with_the_atoms_held_eV": 5.38, "r²SCAN's_relaxation_energy_eV": 0.94, "change_in_a_larger_supercell_eV": -0.01}, {"from_charge": -2, "to_charge": -1, "G₀W₀'s_level_with_the_atoms_held_eV": 2.87, "r²SCAN's_relaxation_energy_eV": 1.06, "change_in_a_larger_supercell_eV": -0.04}]}}}}, "HSE06": {"method": {"name": "HSE06 supercell at one k-point, with the atoms relaxed from where r²SCAN left them after a search in PBEsol, and corrected for its size, with r²SCAN's changes of energy in a larger supercell of 160 atoms", "program": "Our DFT code, after the semilocal runs in VASP 6.6.1, with our own scripts for the search, the relaxations and the size correction", "known_error": "As it's run here, against 18 measured levels of s and p elements on a site (13 in Si or Ge), this method was 0.08 eV off on average, or 9% of the gap (36% at worst), and mostly too high, where guessing mid-gap is 32% off. That passed our mark. The tests of the method as it's run here weren't blind: the calculation, and our rules for which values count, were refined after results on those cases had been seen, though nothing was fitted to them."}, "values": {"host_band_gap_eV": 4.94, "stable_charges": [2, 0, -2], "transition_levels": [{"charges": "+2/0", "above_valence_band_eV": 1.61, "below_conduction_band_eV": 3.33}, {"charges": "0/-2", "above_valence_band_eV": 3.87, "below_conduction_band_eV": 1.08}]}}, "DD-RSH-CAM": {"method": {"name": "DD-RSH-CAM supercell at one k-point, with the atoms relaxed from where r²SCAN left them after a search in PBEsol, and corrected for its size, with r²SCAN's changes of energy in a larger supercell of 160 atoms", "program": "Our DFT code, after the semilocal runs in VASP 6.6.1, with our own scripts for the search, the relaxations and the size correction", "known_error": "As it's run here, against 16 measured levels of s and p elements on a site (13 in Si or Ge), this method was 0.10 eV off on average, or 10% of the gap (42% at worst), and mostly too high, where guessing mid-gap is 31% off. That passed our mark. It gave no value for 2 more. The tests of the method as it's run here weren't blind: the calculation, and our rules for which values count, were refined after results on those cases had been seen, though nothing was fitted to them."}, "values": {"host_band_gap_eV": 6.22, "stable_charges": [2, 0, -2], "transition_levels": [{"charges": "+2/0", "above_valence_band_eV": 2.62, "below_conduction_band_eV": 3.59}, {"charges": "0/-2", "above_valence_band_eV": 4.72, "below_conduction_band_eV": 1.5}]}}}, "agreement": "The functionals r²SCAN, HSE06 and DD-RSH-CAM agree that this defect can turn positive (a donor level) or negative (an acceptor level), and that it is stable at a charge of +2, 0 and −2. A level counts here however deep it is, and needn't dope the crystal. Of the levels that can be compared, (+2/0) differs most: r²SCAN, HSE06 and DD-RSH-CAM put it 32%, 33% and 42% of the way up their gaps, and differ by 10% of the gap. These results aren't independent: the hybrids start from r²SCAN's structures and spins, or from each other's, and try no other charge, and r²SCAN takes HSE06's band edges.", "formation_energy_from_the_elements_in_mid_gap": {"about": "The guest comes from its element at 0 K, and any atom that it replaces returns to its own, so no compound limits their chemical potentials. The Fermi level is in the middle of HSE06's gap, and each method has its own lowest charge there. The elements have r²SCAN's structures and magnetic orders in each method, but for weak moments and moves worth under 0.05 eV, and any change that r²SCAN found in a larger supercell is added in each. Unless it's noted otherwise, the r²SCAN and rev-vdW-DF2 values are VASP's, shifted by our DFT code's difference from it on single points in r²SCAN. The HSE06 value comes from the same code and supercells as its levels, with no dispersion forces. The rev-vdW-DF2 value comes from single points in VASP on r²SCAN's structures and spins, at each charge within 0.5 eV of the lowest in r²SCAN. HSE06's and rev-vdW-DF2's formation energies haven't been checked against measurements. HSE06's value rests on elemental La, and a hybrid is poorly suited to a metal with partly filled d bands.", "r²SCAN": {"program": "VASP, shifted towards our DFT code", "charge": 0, "energy_eV": 6.19}, "HSE06": {"program": "our DFT code", "charge": 0, "energy_eV": 6.3, "by_charge_with_fermi_level_at_valence_band_top_eV": {"+2": 3.07, "0": 6.3, "−2": 14.03}}, "rev-vdW-DF2": {"program": "VASP, shifted towards our DFT code", "charge": 0, "energy_eV": 5.7}, "agreement": {"on_the_sign": "they agree", "spread_eV": 0.6, "spread_as_percent_of_the_mean_size": 10}}, "explaining_quantities": {"about": "These are for the first supercell, and the charges that came out stable, except those whose energy is only an estimate. Each functional relaxes from the last one's structure, and stops once it's predicted to gain under 8 meV more (16 in r²SCAN, after its first step), so distances may be a few hundredths of an Å off its own minimum, or still the last one's. One k-point can split bonds that should be equal, by as much as 6% for a soft centre in a narrow gap, and so a splitting of that size doesn't show a real distortion. A guest's move off its site may be false too. Orbitals are Kohn–Sham ones at the supercell's one k-point, which misses the band edges, and count from that functional's own valence-band top with no correction for the cell's charge, so they aren't transition levels. The nearest atoms needn't all be bonded.", "host_band_edges_on_r²SCAN's_structure_with_the_mean_potentials_aligned": {"r²SCAN": {"valence_band_top_eV": 0.0, "conduction_band_bottom_eV": 3.9}, "HSE06": {"valence_band_top_eV": -0.68, "conduction_band_bottom_eV": 4.25}}, "host_static_permittivity_in_r²SCAN_principal_values": [17.3, 17.3, 17.3], "r²SCAN": {"moments_and_shares": "within VASP's atomic spheres", "nearest_atoms_of_the_replaced_atom_Å": {"O": [2.45, 2.45, 2.45, 2.45, 2.45, 2.45]}, "by_charge": {"+2": {"nearest_atoms_Å": {"O": [2.17, 2.17, 2.17, 2.17, 2.17, 2.17]}, "guest_off_its_site_Å": 0.0, "largest_move_of_a_host_atom_Å": 0.31, "the_cell's_moment_μB": 0, "highest_filled_orbital": {"eV": -0.12, "percent_on_the_guest": 0}, "lowest_empty_orbital": {"eV": 1.86, "percent_on_the_guest": 28}}, "0": {"nearest_atoms_Å": {"O": [2.39, 2.42, 2.42, 2.42, 2.42, 2.44]}, "guest_off_its_site_Å": 0.01, "largest_move_of_a_host_atom_Å": 0.06, "the_cell's_moment_μB": 0, "highest_filled_orbital": {"eV": 0.49, "percent_on_the_guest": 17}, "lowest_empty_orbital": {"eV": 3.96, "percent_on_the_guest": 36}}, "-2": {"nearest_atoms_Å": {"O": [2.36, 2.37, 2.37, 3.33, 3.33, 3.34]}, "guest_off_its_site_Å": 0.83, "largest_move_of_a_host_atom_Å": 0.47, "the_cell's_moment_μB": 0, "highest_filled_orbital": {"eV": 2.39, "percent_on_the_guest": 62}, "lowest_empty_orbital": {"eV": 4.25, "percent_on_the_guest": 1}}}}, "HSE06": {"moments_and_shares": "Hirshfeld's and Voronoi's, in our DFT code", "nearest_atoms_of_the_replaced_atom_Å": {"O": [2.45, 2.45, 2.45, 2.45, 2.45, 2.45]}, "by_charge": {"+2": {"nearest_atoms_Å": {"O": [2.15, 2.15, 2.15, 2.15, 2.15, 2.15]}, "guest_off_its_site_Å": 0.0, "largest_move_of_a_host_atom_Å": 0.33, "the_cell's_moment_μB": 0, "highest_filled_orbital": {"eV": -0.13, "percent_on_the_guest": 0}, "lowest_empty_orbital": {"eV": 3.16, "percent_on_the_guest": 22}}, "0": {"nearest_atoms_Å": {"O": [2.4, 2.42, 2.42, 2.43, 2.43, 2.45]}, "guest_off_its_site_Å": 0.01, "largest_move_of_a_host_atom_Å": 0.05, "the_cell's_moment_μB": 0, "highest_filled_orbital": {"eV": 0.72, "percent_on_the_guest": 15}, "lowest_empty_orbital": {"eV": 4.95, "percent_on_the_guest": 27}}, "-2": {"nearest_atoms_Å": {"O": [2.36, 2.36, 2.36, 3.36, 3.36, 3.36]}, "guest_off_its_site_Å": 0.86, "largest_move_of_a_host_atom_Å": 0.48, "the_cell's_moment_μB": 0, "highest_filled_orbital": {"eV": 2.72, "percent_on_the_guest": 52}, "lowest_empty_orbital": {"eV": 5.32, "percent_on_the_guest": 0}}}}, "DD-RSH-CAM": {"moments_and_shares": "Hirshfeld's and Voronoi's, in our DFT code", "nearest_atoms_of_the_replaced_atom_Å": {"O": [2.45, 2.45, 2.45, 2.45, 2.45, 2.45]}, "by_charge": {"+2": {"nearest_atoms_Å": {"O": [2.12, 2.12, 2.12, 2.12, 2.12, 2.12]}, "guest_off_its_site_Å": 0.0, "largest_move_of_a_host_atom_Å": 0.36, "the_cell's_moment_μB": 0, "highest_filled_orbital": {"eV": -0.14, "percent_on_the_guest": 0}, "lowest_empty_orbital": {"eV": 4.88, "percent_on_the_guest": 21}}, "0": {"nearest_atoms_Å": {"O": [2.39, 2.42, 2.42, 2.42, 2.42, 2.45]}, "guest_off_its_site_Å": 0.01, "largest_move_of_a_host_atom_Å": 0.06, "the_cell's_moment_μB": 0, "highest_filled_orbital": {"eV": 1.07, "percent_on_the_guest": 17}, "lowest_empty_orbital": {"eV": 6.28, "percent_on_the_guest": 25}}, "-2": {"nearest_atoms_Å": {"O": [2.35, 2.35, 2.35, 3.39, 3.39, 3.39]}, "guest_off_its_site_Å": 0.87, "largest_move_of_a_host_atom_Å": 0.5, "the_cell's_moment_μB": 0, "highest_filled_orbital": {"eV": 3.16, "percent_on_the_guest": 54}, "lowest_empty_orbital": {"eV": 6.62, "percent_on_the_guest": 0}}}}}, "structure": {"host": {"relaxed_in": "r²SCAN", "relaxed_by": "our DFT code", "cell": {"a": 11.379}, "sites": [["La", "8a", 0, 0, 0], ["La", "24d", 0.2789, 0, 0.25], ["O", "48e", 0.102, 0.1393, 0.6285]], "starting_structure": "a calculated one from the Materials Project"}, "defect_in_r²SCAN": {"supercell_vectors_Å": [[0.0, 0.0, -11.379], [0.0, 11.379, 0.0], [11.379, 0.0, 0.0]], "the_16_nearest_atoms_from_the_guest_by_charge_Å": {"+2": [["O", -0.91, 1.44, 1.35], ["O", 1.36, -0.91, 1.43], ["O", -1.44, -1.36, 0.91], ["O", 1.44, 1.35, -0.91], ["O", -1.35, 0.91, -1.44], ["O", 0.91, -1.44, -1.35], ["La", -2.84, 2.49, 0.03], ["La", -2.49, -0.03, 2.84], ["La", 0.03, -2.84, 2.49], ["La", 2.49, 0.03, -2.84], ["La", 2.84, -2.49, -0.03], ["La", -0.03, 2.84, -2.49], ["La", 2.85, 3.17, 0.05], ["La", 0.06, 2.85, 3.17], ["La", 3.18, 0.06, 2.85], ["La", -3.17, -0.06, -2.85]], "0": [["O", 1.44, -1.09, 1.57], ["O", 1.11, -1.57, -1.46], ["O", -1.58, -1.45, 1.12], ["O", -1.12, 1.58, 1.45], ["O", 1.57, 1.46, -1.12], ["O", -1.46, 1.14, -1.59], ["La", 0.0, -2.81, 2.48], ["La", 2.82, -2.48, -0.01], ["La", 2.49, 0.01, -2.83], ["La", -2.5, 0.01, 2.82], ["La", -2.83, 2.5, 0.0], ["La", -0.01, 2.84, -2.5], ["La", -2.85, -3.16, -0.02], ["La", 3.17, 0.03, 2.84], ["La", -0.02, -2.83, -3.18], ["La", -3.17, 0.0, -2.84]], "-2": [["O", 1.02, -1.76, 1.2], ["O", 1.2, 1.02, -1.76], ["O", -1.76, 1.21, 1.02], ["O", -2.13, 0.99, -2.36], ["O", -2.36, -2.13, 0.99], ["O", 0.99, -2.36, -2.13], ["La", -0.43, 2.33, 2.66], ["La", 2.67, -0.42, 2.33], ["La", 2.34, 2.67, -0.43], ["La", 2.38, -3.03, -0.48], ["La", -3.04, -0.47, 2.38], ["La", -0.47, 2.39, -3.04], ["O", 1.01, 0.67, 3.7], ["O", 3.7, 1.01, 0.67], ["O", 0.68, 3.7, 1.01], ["La", -0.55, -3.32, 2.03]]}}}, "notes": {"on all the methods": ["Charges from +2 to −2 were calculated, in a supercell of 80 atoms whose images lie 11.4 Å apart. There, at one mean-value k-point, away from Γ, VASP relaxed 59 defect structures with PBEsol, and then, with r²SCAN, the best at each charge that the defect held. A relaxation stops, often at its first step in the second functional, once it is predicted to gain under 4 meV more in the first or 8 meV in the second (16 after its first step), and that gain is counted. One that runs out of steps may have up to 50 meV left. The size correction (after Kumagai and Oba) uses a static permittivity of 17.3. Of the structures in PBEsol, 20 began from random distortions on the reported site, at charges of +2, +1, 0, −1 and −2. Where PBEsol left other forms near the best there, the lowest few were relaxed in r²SCAN too. Last, eight in PBEsol began from the best structure of a nearby charge. That stage found no clearly lower state that is counted. Each of two sites of La had its own search through the charges. The numbers here are for the site La1, on which the defect costs least in r²SCAN, to within 0.05 eV, at a charge of 0.", "Spin–orbit coupling is left out, and could move a level in the 6p shell of Bi by half an eV or more, though hardly one in its 6s shell. Much of the conduction-band bottom lies on La, whose 4f levels r²SCAN misplaces, so the defect's levels are less sure than usual.", "The levels on the other site are only for information, and are from r²SCAN's energies in the first supercell, counted from HSE06's valence-band top. On La2 it costs 0.05 eV more in mid-gap, and has (+2/0) at 1.53 eV.", "Only the nearest neighbours are listed, so longer bonds may be left out.", "An element's sites are numbered in the order in which the structure lists them.", "Every value leaves out spin–orbit coupling, which in r²SCAN hardly changes the host's gap.", "The host was relaxed with its symmetry kept. On a coarser k-mesh that both codes took, VASP's gap with the supercell's PAW files differs from our DFT code's in HSE06 by +0.018 eV (+0.4%), and in DD-RSH-CAM by −0.001 eV (+0.0%).", "DD-RSH-CAM's share of exact exchange comes from the electronic permittivity in r²SCAN, and wasn't made self-consistent. Fitted to the screening in the random-phase approximation on r²SCAN's bands, its inverse range is 1.35 Å⁻¹.", "The search can still miss a lower structure. In 91 settled defects of a random sample, twelve further random starting structures at each charge that they held lowered the least energy at some Fermi level by over 0.1 eV in 11, in r²SCAN's first supercell. The median of those falls was 0.4 eV (17% of the gap), and the largest 1.9 eV. Counting unstable charges too, 27 of 424 states fell by over 0.1 eV. This record's values include no such further random structures.", "To scale any error here, 0.1 eV is 2% of this crystal's gap in HSE06. The tests and other runs of ours that the methods' notes cite mostly used earlier builds of the programs."], "on r²SCAN": ["Aligned by the mean electrostatic potential, HSE06's valence-band top lies 0.67 eV below r²SCAN's, and its conduction-band bottom 0.35 eV above r²SCAN's, whose gap is 3.90 eV with the supercell's settings. Unless it is said below, a deep level stays put while those edges move, so its depth changes by that edge's shift.", "With r²SCAN, VASP also relaxed the states that are stable or nearly so in a larger supercell, of 160 atoms whose images lie 16.1 Å apart, and corrected them likewise. That changed their energies by +0.01 eV at +2, 0.00 eV at +1, +0.01 eV at 0, 0.00 eV at −1 and −0.05 eV at −2. The results include those changes, while the structures and the relaxation that follows a capture are the first cell's. Any other charge takes the change of the nearest one that was repeated. Counting from the valence-band top, the first cell alone gave (+2/0) at 1.57 eV; (0/−2) at 3.93 eV.", "The level (+2/0) takes more than one electron at once (negative U), and there the charge +1 lies 0.14 eV higher. The level (0/−2) takes more than one electron at once (negative U), and there the charge −1 lies 0.17 eV higher.", "At a charge of +2, it has 6 O at 2.17 Å, where La had 6 O at 2.45 Å. At a charge of 0, it has 6 O at 2.39 to 2.44 Å, where La had 6 O at 2.45 Å. At a charge of −2, it has 3 O at 2.37 Å, where La had 6 O at 2.45 Å (of which 3 O are now 3.33 Å away), and lies 0.8 Å off the site.", "At a charge of +2 the defect can capture an electron from the conduction-band bottom, which frees 3.21 eV. The atoms then move, by 1.8 amu^½ Å in mass-weighted distance, and give 1.16 eV to phonons, so the emission peaks at 2.06 eV. Of that relaxation, 0.31 eV is the correction for the cell's size, mostly for the ions' polarisation beyond it. The motion and its forces are only those within the cell. By the forces that set off that motion, the phonons' mean energy is 62 meV, and so the Huang–Rhys factor is 19. That makes the band 0.63 eV wide at half its height in the cold, and 0.69 eV at 300 K. The two states' parabolas cross 0.91 eV up, which is the classical barrier to capture without light. Any error in HSE06's gap passes into these energies. This capture is at the level (+2/+1), 1.71 eV above the valence-band top and 3.21 eV below the conduction-band bottom. That isn't among the levels above, since the state at a charge of +1 misses being stable by 0.14 eV where it comes nearest. In that state, with one unpaired electron and 91% of the atoms' spin on one Bi and six O, it has 6 O at 2.31 Å, where La had 6 O at 2.45 Å. Stiff modes rule the phonons' mean energy, so the Huang–Rhys factor is a lower bound. In our tests of an earlier version of this method in GaN, emission peaks were 0.15 to 0.9 eV too low, or 4 to 26% of its gap.", "O₂ is taken as no richer than at 1000 K and 1 bar, and all else is at 0 K. With the Fermi level less than 1.32 eV above the valence-band top, or less than 0.78 eV below the conduction-band bottom, its energy is below zero, so it would form until it had pushed the Fermi level back.", "HSE06 often makes so wide a gap too narrow, by a few tenths of an eV or, in the widest, by over 2 eV, so levels may lie further from one edge or both than is given, and one just inside the true gap may be missed. The edges' error also passes into the formation energies of charged states, and of those with a shallow or localised carrier.", "The chemical potentials rest on energies at 0 K in r²SCAN, by our DFT code, of the elements, the host and any competing phases, each relaxed within its symmetry and searched for lower magnetic states in small cells. Those phases were picked from lists of known and predicted crystals by earlier calculations and learned potentials' estimates, so one may have been missed. Unmeasured cells that seem to be only the host with a little of the guest weren't counted.", "The formation energy depends only on the difference between the two chemical potentials, and other pairs may give the same.", "The potentials depend on a compound of which our lists have no measured structure. If it isn't really so stable, the defect would usually cost less."], "on HSE06": ["Our DFT code then relaxed the perfect cell and five of the defect's structures in HSE06, on the same lattice. The perfect cell's atoms moved by up to 0.01 Å, which gained 0.01 eV, and the defect's structures were given the same moves beforehand. The valence-band top and the gap of 4.94 eV are HSE06's by our DFT code for the crystal's own cell, whose atoms were relaxed likewise, but on a k-mesh and with its symmetry kept. That widened the gap by 0.02 eV.", "At each structure's end our DFT code searched for a lower electronic state, with the net spin free. The atoms were held in that search, so it can miss a state that is lower only once they have moved. For the states that count it found none more than 0.03 eV lower.", "With r²SCAN, VASP also relaxed the states that are stable or nearly so in a larger supercell, of 160 atoms whose images lie 16.1 Å apart, and corrected them likewise. That changed their energies by +0.01 eV at +2, 0.00 eV at +1, +0.01 eV at 0, 0.00 eV at −1 and −0.05 eV at −2. HSE06 wasn't run in that cell, and its energies at those charges are given the same changes. Any other charge takes the change of the nearest one that was repeated.", "As the Fermi level rises through the gap, the defect's charge goes from +2 to 0, then −2. (+2/0) lies 1.61 eV above the valence-band top and 3.33 eV below the conduction-band bottom. It takes more than one electron at once (negative U), and there the charge +1 lies 0.25 eV higher. (0/−2) lies 3.87 eV above the valence-band top and 1.08 eV below the conduction-band bottom. It takes more than one electron at once (negative U), and there the charge −1 lies 0.22 eV higher.", "Counting from the valence-band top, the study from r²SCAN's energies, in HSE06's gap of 4.92 eV on r²SCAN's structure, has (+2/0) at 1.57 eV; (0/−2) at 3.90 eV.", "At a charge of +2, it has 6 O at 2.15 Å, where La had 6 O at 2.45 Å. At a charge of 0, it has 6 O at 2.40 to 2.45 Å, where La had 6 O at 2.45 Å. At a charge of −2, it has 3 O at 2.36 Å, where La had 6 O at 2.45 Å (of which 3 O are now 3.36 Å away), and lies 0.9 Å off the site.", "The defect's own relaxation in HSE06 gained 0.04 eV at +2, 0.01 eV at +1, 0.01 eV at 0, 0.01 eV at −1 and 0.02 eV at −2.", "The following capture's numbers are only for information, and aren't settled, since one of its two states isn't counted as stable. At a charge of +2 the defect can capture an electron from the conduction-band bottom, which frees 3.08 eV. The atoms then move, by 1.9 amu^½ Å in mass-weighted distance, and give 1.34 eV to phonons, so the emission peaks at 1.74 eV. Of that relaxation, 0.31 eV is the correction for the cell's size, mostly for the ions' polarisation beyond it. The motion and its forces are only those within the cell. By the forces that set off that motion, the phonons' mean energy is 62 meV, and so the Huang–Rhys factor is 22. That makes the band 0.68 eV wide at half its height in the cold, and 0.74 eV at 300 K. The two states' parabolas cross 0.56 eV up, which is the classical barrier to capture without light. Any error in HSE06's gap passes into these energies. This capture is at the level (+2/+1), 1.86 eV above the valence-band top and 3.08 eV below the conduction-band bottom. That isn't among the levels above, since the state at a charge of +1 misses being stable by 0.25 eV where it comes nearest. In that state, with one unpaired electron and 88% of the atoms' spin on one Bi and six O, it has 6 O at 2.30 Å, where La had 6 O at 2.45 Å.", "HSE06 often makes so wide a gap too narrow, by a few tenths of an eV or, in the widest, by over 2 eV, so levels may lie further from one edge or both than is given, and one just inside the true gap may be missed."], "on DD-RSH-CAM": ["Our DFT code then relaxed the perfect cell and five of the defect's structures in DD-RSH-CAM, on the same lattice. The perfect cell's atoms moved by up to 0.01 Å, which gained 0.02 eV, and the defect's structures were given the same moves beforehand. The valence-band top and the gap of 6.22 eV are DD-RSH-CAM's by our DFT code for the crystal's own cell, whose atoms were relaxed likewise, but on a k-mesh and with its symmetry kept. That widened the gap by 0.03 eV. DD-RSH-CAM's share of exact exchange falls from 100% at short range to 25% at long range, which is the inverse of the crystal's electronic permittivity, and is half way between at 0.4 Å.", "At each structure's end our DFT code searched for a lower electronic state, with the net spin free. The atoms were held in that search, so it can miss a state that is lower only once they have moved. For the states that count it found none more than 0.03 eV lower.", "With r²SCAN, VASP also relaxed the states that are stable or nearly so in a larger supercell, of 160 atoms whose images lie 16.1 Å apart, and corrected them likewise. That changed their energies by +0.01 eV at +2, 0.00 eV at +1, +0.01 eV at 0, 0.00 eV at −1 and −0.05 eV at −2. DD-RSH-CAM wasn't run in that cell, and its energies at those charges are given the same changes. Any other charge takes the change of the nearest one that was repeated.", "As the Fermi level rises through the gap, the defect's charge goes from +2 to 0, then −2. (+2/0) lies 2.62 eV above the valence-band top and 3.59 eV below the conduction-band bottom. It takes more than one electron at once (negative U), and there the charge +1 lies 0.30 eV higher. (0/−2) lies 4.72 eV above the valence-band top and 1.50 eV below the conduction-band bottom. It takes more than one electron at once (negative U), and there the charge −1 lies 0.21 eV higher.", "Counting from the valence-band top, the study from r²SCAN's energies, in HSE06's gap of 4.9 eV, has (+2/0) at 1.57 eV; (0/−2) at 3.90 eV. That puts (+2/0) 3.35 eV and (0/−2) 1.03 eV below HSE06's conduction-band bottom.", "At a charge of +2, it has 6 O at 2.12 Å, where La had 6 O at 2.45 Å. At a charge of 0, it has 6 O at 2.39 to 2.45 Å, where La had 6 O at 2.45 Å. At a charge of −2, it has 3 O at 2.35 Å, where La had 6 O at 2.45 Å (of which 3 O are now 3.39 Å away), and lies 0.9 Å off the site.", "The defect's own relaxation in DD-RSH-CAM gained 0.12 eV at +2, 0.03 eV at +1, 0.02 eV at 0, 0.04 eV at −1 and 0.03 eV at −2.", "The following capture's numbers are only for information, and aren't settled, since one of its two states isn't counted as stable. At a charge of +2 the defect can capture an electron from the conduction-band bottom, which frees 3.29 eV. The atoms then move, by 2.1 amu^½ Å in mass-weighted distance, and give 1.57 eV to phonons, so the emission peaks at 1.72 eV. Of that relaxation, 0.33 eV is the correction for the cell's size, mostly for the ions' polarisation beyond it. The motion and its forces are only those within the cell. By the forces that set off that motion, the phonons' mean energy is 62 meV, and so the Huang–Rhys factor is 26. That makes the band 0.73 eV wide at half its height in the cold, and 0.80 eV at 300 K. The two states' parabolas cross 0.47 eV up, which is the classical barrier to capture without light. Any error in DD-RSH-CAM's gap passes into these energies. This capture is at the level (+2/+1), 2.93 eV above the valence-band top and 3.29 eV below the conduction-band bottom. That isn't among the levels above, since the state at a charge of +1 misses being stable by 0.30 eV where it comes nearest. In that state, with one unpaired electron and 94% of the atoms' spin on six O and one Bi, it has 6 O at 2.29 Å, where La had 6 O at 2.45 Å.", "In our tests on oxides of Zn, Cd or main-group metals, DD-RSH-CAM's gap was usually wider than the measured one, in nine of them by 0.7 eV on average. So this gap may be too wide, and levels may lie nearer one edge or both than is given."]}, "run_times": ["HSE06 single point, with a search for lower states, in our DFT code (80 atoms): 20 s on one H100.", "HSE06 relaxation, with a search for lower states, in our DFT code (80 atoms): 20 s on one H100.", "HSE06 band edges of the host in our DFT code (40 atoms): 65 s on 16 vCPUs (Intel Xeon).", "HSE06 relaxation of the host's own cell in our DFT code (40 atoms): 213 s on 8 vCPUs (Intel Xeon).", "HSE06 band edges of the host in our DFT code (40 atoms): 107 s on 8 vCPUs (AMD EPYC).", "HSE06 relaxation, with a search for lower states, in our DFT code, 5 runs (80 atoms): 1,078 to 1,938 s each on 8 vCPUs (AMD EPYC, Intel Xeon).", "DD-RSH-CAM single point, with a search for lower states, in our DFT code, 2 runs (80 atoms): 868 to 2,108 s each on 8 vCPUs (AMD EPYC, Intel Xeon).", "DD-RSH-CAM relaxation, with a search for lower states, in our DFT code, 6 runs (80 atoms): 792 to 5,626 s each on 8 vCPUs (AMD EPYC, Intel Xeon).", "DD-RSH-CAM band edges of the host in our DFT code (40 atoms): 56 s on 16 vCPUs (AMD EPYC).", "DD-RSH-CAM relaxation of the host's own cell in our DFT code (40 atoms): 200 s on 8 vCPUs (AMD EPYC).", "DD-RSH-CAM band edges of the host in our DFT code (40 atoms): 292 s on 8 vCPUs (Intel Xeon).", "HSE06 single point, with a search for lower states, in our DFT code (80 atoms): 947 s on 8 vCPUs (Intel Xeon).", "HSE06 single point of a reference in our DFT code, 2 runs (2 to 4 atoms): 30 to 67 s each on 8 vCPUs (AMD EPYC).", "r²SCAN single point, with a search for lower states, in our DFT code, 4 runs (80 atoms): 114 to 237 s each on 8 vCPUs (AMD EPYC, Intel Xeon).", "r²SCAN single point of a reference in our DFT code, 2 runs (2 to 4 atoms): 5 s each on 8 vCPUs (AMD EPYC).", "G₀W₀ of the host in our DFT code (40 atoms): 53 s on 16 vCPUs (AMD EPYC).", "G₀W₀ of a doped supercell in our DFT code, 3 runs (80 atoms): 183 to 572 s each on 16 vCPUs (AMD EPYC, Intel Xeon)."]}